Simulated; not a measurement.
{"formula": "Sr3Ca2(PO4)3F", "space_group": "P1", "property": "surface energy and band edges", "of": {"face": "(1 -1 0)", "terminations": ["half a plane of O, with Sr at 0.46 Å and 2 O at 1.13 Å beneath it as cut", "O, with Ca at 0.32 Å, O at 0.74 Å, half a plane of O at 0.85 Å and P at 1.15 Å beneath it as cut"]}, "method": {"name": "r²SCAN on a slab", "program": "dft"}, "notes": ["The cut isn't flat, but goes round some atoms.", "The cut breaks 11.5 Sr–O (2.46 to 3.08 Å), 5.7 Ca–O (2.35 to 2.66 Å), 1.0 Ca–F (2.32 Å) and 1.0 Sr–F (2.38 Å) bonds per nm², for the two new faces together.", "The slab's two sides differ, so its energy and stress are their means, and any pair of numbers is in the order of the terminations.", "The slab is bare and stoichiometric. A learned potential (PET-OMat) chose its cut.", "The remaining notes are on the crystal's structure and ground state.", "The gap in r²SCAN is typically 20 to 30% too narrow, by our tests."], "caution": "Some of these results are doubtful; see the notes after them.", "values": {"mean_surface_energy_J_per_m2": null, "ionisation_energy_eV": null, "electron_affinity_eV": null}, "structure": {"cell": {"a": 7.127, "b": 9.553, "c": 9.577, "alpha": 119.84, "beta": 90.12, "gamma": 90.12}, "sites": [["Sr", "1a", 0, 0, 0], ["Sr", "1a", -0.002, 0.7781, 0.2656], ["Sr", "1a", 0.2501, 0.3508, 0.92], ["Sr", "1a", 0.4962, 0.0334, 0.4917], ["Sr", "1a", 0.7506, 0.6848, 0.5826], ["Sr", "1a", 1.0061, 0.2757, 0.4914], ["Ca", "1a", 0.2522, 0.6954, 0.5829], ["Ca", "1a", 0.5054, 0.2616, 0.2432], ["Ca", "1a", 0.5008, 0.7635, 0.994], ["Ca", "1a", 0.7469, 0.3535, 0.9189], ["P", "1a", -0.0004, 0.0522, 0.6542], ["P", "1a", 0.005, 0.6193, 0.8806], ["P", "1a", 0.0064, 0.3863, 0.2226], ["P", "1a", 0.5064, 0.4157, 0.6178], ["P", "1a", 0.504, 0.9861, 0.8508], ["P", "1a", 0.5019, 0.6465, 0.2801], ["O", "1a", 0.0198, 0.6769, 0.7566], ["O", "1a", 0.0149, 0.869, 0.5892], ["O", "1a", 0.0248, 0.5103, 0.4036], ["O", "1a", 0.1804, 0.1174, 0.6188], ["O", "1a", 0.1857, 0.2828, 0.1603], ["O", "1a", 0.1832, 0.6658, 0.9867], ["O", "1a", 0.3284, 0.7566, 0.33], ["O", "1a", 0.3489, 0.3248, 0.4947], ["O", "1a", 0.3318, 0.9356, 0.9125], ["O", "1a", 0.4872, 0.9054, 0.6659], ["O", "1a", 0.471, 0.5995, 0.7086], ["O", "1a", 0.4881, 0.5436, 0.3636], ["O", "1a", 0.519, 0.1717, 0.9325], ["O", "1a", 0.5203, 0.3526, 0.7376], ["O", "1a", 0.5144, 0.5408, 0.0955], ["O", "1a", 0.6864, 0.3828, 0.5182], ["O", "1a", 0.6777, 0.9141, 0.8879], ["O", "1a", 0.6766, 0.7552, 0.3469], ["O", "1a", 0.8352, 0.0873, 0.572], ["O", "1a", 0.8383, 0.2729, 0.1941], ["O", "1a", 0.8341, 0.6983, 0.9914], ["O", "1a", 0.9708, 0.1429, 0.8384], ["O", "1a", 0.9821, 0.434, 0.7945], ["O", "1a", 0.9772, 0.4742, 0.1255], ["F", "1a", 0.0531, 0.0189, 0.256], ["F", "1a", 0.5343, 0.0112, 0.2254]], "relaxed_in": "r²SCAN", "starting_structure": "a calculated one from the Materials Project", "slab": {"atoms": 126, "thickness_A": 16.2, "surface_cell": {"a": 9.58, "b": 11.91, "gamma": 66.4}}}, "ground_state": {"method": "r²SCAN", "program": "dft", "energy_above_hull_meV_per_atom": 4, "magnetic_order": "none"}, "notes_on_the_results": {"notes": ["As cut, the slab has an electric field inside, from a polar cut or from charge that passes between its sides, and it wasn't relaxed. Another termination of this face needn't have one. Such a field tilts a slab's levels, and makes its energy depend on its thickness. So its figures are unreliable, and none is given as a value."], "on_the_method": {"known_error": "None applies, since it gives no value."}}, "run_times": {"this_property": ["The learned potential PET-OMat, first guess at the structure, which DFT may not use (42 atoms): 21 s on 4 vCPUs (AMD EPYC).", "The learned potential PET-OMat, screening and relaxations of candidate slabs, 6 runs (at most 128 atoms): from 2.7 min (1 face) to 11 min (12 faces) on 16 vCPUs (AMD EPYC), summing to 28 min.", "r²SCAN single point, 12 runs: from 25 s (42 atoms, 3×3×3 k-mesh) to 3.0 min (126 atoms, 9 k-points, cell with vacuum) on 16 vCPUs, summing to 15 min.", "r²SCAN single point with band energies, 2 runs (42 atoms, bands at 1 k-point): 16 s (12 k-points) and 19 s (18 k-points) on 16 vCPUs (Intel Xeon).", "HSE06 single point (42 atoms, 12 k-points): 27 s on 16 vCPUs (AMD EPYC).", "Together these used 12 vCPU-hours.", "These runs were for 6 cuts of its faces together."]}}